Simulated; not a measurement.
{"formula": "FeTe", "space_group": "Cmme", "property": "band gap and magnetic moments under pressure", "method": {"name": "r²SCAN+rVV10, from cells of slightly less and more volume with the shape and atoms relaxed, at 0 K", "program": "dft", "known_error": "In our tests of r²SCAN on nine mostly stiff crystals without moments, the gap's dE/d ln V was on average 1.0 eV from the measured one and its dE/dP 7 meV per GPa, though a soft crystal's error per GPa can be many times that, and those tests say nothing of a magnet's slopes."}, "notes": ["Its molecules, chains or layers are only weakly bound to one another, so the modulus, and any slope per GPa, is rough.", "The slopes leave out spin–orbit coupling, which can change them.", "The remaining notes are on the crystal's structure and ground state.", "In square sheets of Fe in tetrahedra, r²SCAN gives moments that are too large, and often a gap. Real crystals with such sheets are mostly metals, with smaller moments or, as in FeSe and LiFeAs, no magnetic order.", "r²SCAN+rVV10 can choose the wrong magnetic order, or give one to a crystal that really has none."], "caution": "The crystal's structure or ground state is in some doubt; see the notes after the results.", "structure": {"cell": {"a": 5.499, "b": 5.883, "c": 6.217}, "sites": [["Fe", "4a", 0.25, 0, 0], ["Te", "4g", 0, 0.25, 0.2675]], "relaxed_in": "r²SCAN+rVV10", "starting_structure": "a calculated one from the Materials Project"}, "values": {"gap_slope_with_pressure_meV_per_GPa": -75.7, "gap_slope_with_log_volume_eV": 1.69, "least_direct_gap_slope_with_log_volume_eV": 1.54, "log_moment_slope_with_log_volume": 0.21, "hydrostatic_bulk_modulus_GPa": 22.3}, "ground_state": {"method": "r²SCAN+rVV10", "program": "dft", "energy_above_hull_meV_per_atom": 0, "band_gap_eV": 0.46, "band_gap_with_spin_orbit_eV": 0.47, "magnetic_order": "antiferromagnetic"}, "notes_on_the_results": {"notes": ["With 2% less and more volume (steps of 0.02 in ln V), and the shape and atoms relaxed, in the same magnetic order, the pressure changes by +0.48 and −0.41 GPa, which is a bulk modulus of 22.3 GPa. Each 1% of volume changes a by 0.18%, b by 0.23% and c by 0.59%.", "The r²SCAN+rVV10 gap changes by −34 meV when squeezed and by +33 meV when stretched, so dE/d ln V is 1.69 eV and dE/dP is −75.7 meV per GPa.", "The least direct gap changes by −31 meV when squeezed and by +30 meV when stretched, so its dE/d ln V is 1.54 eV and its dE/dP is −69.1 meV per GPa.", "The integral of the spin density's size, which is 1.67 μB per atom, changes by −0.45% when squeezed and by +0.41% when stretched, so d ln m/d ln V is 0.21.", "The remaining notes are on the crystal's structure and ground state.", "The crystal's relaxation began in space group P4/nmm with 4 atoms in the primitive cell, and didn't keep that symmetry.", "Only estimates put some other structures of this formula higher, so one may still be lower. They rest partly on a stored DFT result in the DFT code's r²SCAN, shifted by a fit to the scale of the DFT code's r²SCAN+rVV10, and partly on a structure that a learned potential relaxed, and DFT didn't."]}, "run_times": {"this_property": ["r²SCAN+rVV10 relaxation in a fixed cell, 6 runs (8 atoms, 200 k-points, spin-polarised): from 6 s (2 steps) to 11 s (3 steps) on 16 vCPUs (AMD EPYC), summing to 51 s.", "r²SCAN+rVV10 single point with band energies, 3 runs (8 atoms, 200 k-points, bands at 35 k-points, spin-polarised): 6 to 11 s each on 16 vCPUs (AMD EPYC), summing to 24 s.", "Together these used 20 vCPU-minutes."]}}